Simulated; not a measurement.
{"formula": "Ba2Ge", "space_group": "Pnma", "property": "orbital make-up of the electronic states", "method": {"name": "r²SCAN, with Löwdin's projections of the states", "program": "our DFT code", "known_error": "In our tests on 61 crystals, our DFT code and VASP agreed within 0.05 eV on a centre and 1 point on a share nine times in ten, but another choice of orbitals often changes a share by 10 to 60% of itself, and typically moves a centre by 0.1 eV, or by 0.3 for an early metal's d and 0.7 for a metal's p."}, "notes": ["Our DFT code projects the states on free atoms' orbitals, made orthogonal by Löwdin's method, and our own script averages over energy, so counts and shares are approximate.", "A shell's centre is the mean energy of the middle 80% of its filled states, over all its element's atoms, and its marks are the means around their 10% and 90% points. Its count includes its share of the bonds, so a formally empty shell has one too.", "Energies are from the valence-band top, and states are counted down to −17 eV. A shell may have gaps between its marks, so its centre is a mean and needn't be a level. Weight in a distant band can pull a mark far out, and the centre too.", "The shares of the highest filled and the lowest empty state are means over any states that are degenerate with them. Those within 0.3 eV can differ, since a flatter band nearby can outweigh that state.", "The rest of the states lies in shells that aren't named, such as most elements' outer s, or in no orbital, as between the atoms. Most metals' empty p shells aren't projected on, so their neighbours' counts and shares take in part of that weight.", "The empty d shell of Ba is projected on for the shares, and not for the counts.", "The d shell of Ba is wide enough to take in part of the neighbours' states, so its weight in the filled states can be too high.", "These states are calculated without spin–orbit coupling, which would split Ba 5p."], "caution": "The crystal's structure or ground state is in some doubt; see the notes after the results.", "values": {"filled_shells": {"Ba 5p": {"electrons_per_atom": 6.0, "centre_eV": -14.08, "lower_mark_eV": -14.5, "upper_mark_eV": -13.7}, "Ge 4s": {"electrons_per_atom": 1.7, "centre_eV": -7.07, "lower_mark_eV": -7.3, "upper_mark_eV": -7.0}, "Ge 4p": {"electrons_per_atom": 4.3, "centre_eV": -0.9, "lower_mark_eV": -2.0, "upper_mark_eV": -0.4}}, "shares_within_0.3_eV_of_the_valence_band_top_percent": {"Ge 4p": 69, "Ba 5d": 23, "the rest": 8}, "shares_within_0.3_eV_of_the_conduction_band_bottom_percent": {"Ba 5d": 82, "Ge 4p": 10, "Ge 4s": 1, "the rest": 7}, "shares_of_the_highest_filled_state_percent": {"Ge 4p": 74, "Ba 5d": 22, "the rest": 4}, "shares_of_the_lowest_empty_state_percent": {"Ba 5d": 87, "Ge 4p": 3, "Ge 4s": 1, "the rest": 9}}, "structure": {"cell": {"a": 8.485, "b": 5.443, "c": 10.143}, "sites": [["Ba", "4c", 0.0174, 0.25, 0.1717], ["Ba", "4c", 0.1466, 0.25, 0.5846], ["Ge", "4c", 0.2491, 0.25, 0.9017]], "relaxed_in": "r²SCAN", "starting_structure": "a measured one from the Crystallography Open Database"}, "ground_state": {"method": "r²SCAN", "program": "our DFT code", "energy_above_hull_meV_per_atom": 0, "magnetic_order": "none"}, "notes_on_the_results": {"notes": ["The highest energy at which Ba 5p holds most of the states is −13.63 eV, and the next band begins 6.10 eV above that.", "The remaining notes are on the crystal's structure and ground state.", "In r²SCAN, a gap as narrow as this crystal's is often half the real one, or less."]}, "run_times": {"this_property": ["Our DFT code, r²SCAN single point with density of states, 2 runs (12 atoms, 72 k-points, 420-point k-mesh for the density of states): 30 to 38 s each on 16 vCPUs (AMD EPYC).", "Of these, the runs added for the analysis of the shells used 8.0 vCPU-minutes.", "Of these, the runs added for the analysis of the band edges used 10 vCPU-minutes."]}}